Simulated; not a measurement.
{"formula": "Sr2ZnWO6", "space_group": "P2_1/c", "property": "point defect", "of": {"defect": "Li on Sr's site"}, "method": {"name": "r²SCAN supercell at one k-point, searched from several starting structures in PBEsol, corrected for its size, and set against HSE06's band edges", "program": "VASP 6.6.1, with our DFT code for the band edges and the permittivity, and pydefect 0.10.1 for the correction", "known_error": "Twenty-four acceptors' levels were 0.26 eV from measured ones on average, and mostly too deep; formation energies were 0.5 eV off for Schottky and Frenkel pairs, nearly all in halides, and a like calculation of neutral oxygen vacancies was 0.8 eV off."}, "notes": ["Charges from +1 to −1 were calculated, in a supercell of 80 atoms whose images lie 11.2 Å apart. There, at one mean-value k-point, away from Γ, VASP relaxed ten defect structures with PBEsol, and then, with r²SCAN, the best at each charge that the defect held. A relaxation stops, often at its first step in the second functional, once it is predicted to gain under 4 meV more in the first or 8 meV in the second, and that gain is counted. One that runs out of steps may have up to 50 meV left. The size correction (after Kumagai and Oba) uses a static permittivity of 25 to 32 by axis.", "This Li has no valence electron left to give once the defect's charge is −1, so at +1 the further holes are on the host's atoms. Only the nearest neighbours are listed, so longer bonds may be left out. In such a compound of W, HSE06's gap may be too wide as well as too narrow, and the levels' depths err with it. The edges' error also passes into the formation energies of charged states, and of those with a shallow or localised carrier.", "The remaining notes are on the crystal's structure and ground state.", "In a wide-gap oxide of Ti, V, Nb, Ta, Mo or W, the gap in r²SCAN is typically 0 to 15% below the measured edge of absorption, by our tests.", "With spin–orbit coupling a gap in r²SCAN is usually too narrow, so it needn't be nearer the real one than the gap without."], "caution": "Some of these results are doubtful; see the notes after them.", "values": {"host_band_gap_eV": 4.58, "stable_charges": [1, -1], "transition_levels": [{"charges": "+1/-1", "above_valence_band_eV": 0.93, "below_conduction_band_eV": 3.65}], "formation_energy_with_fermi_level_at_valence_band_top_eV": {"+1": 1.56, "-1": 3.42}, "formation_energy_with_fermi_level_in_mid_gap_eV": 1.13, "growth_for_these_energies": {"favours_the_defect": "most", "chemical_potentials_from_elements_at_0_K_eV": {"Li": -2.72, "Sr": -5.37}, "in_equilibrium_with": ["O₂ gas at 1000 K and 1 bar", "solid ZnO from the Materials Project", "solid Li₄WO₅ (structure by analogy)", "solid SrWO₄ from the Materials Project"]}}, "structure": {"cell": {"a": 5.627, "b": 5.607, "c": 9.713, "beta": 125.35}, "sites": [["Sr", "4e", 0.2524, 0.017, 0.7495], ["Zn", "2a", 0, 0, 0], ["W", "2d", 0.5, 0, 0.5], ["O", "4e", 0.2077, 0.0063, 0.2609], ["O", "4e", 0.2666, 0.7173, 0.0273], ["O", "4e", 0.3125, 0.2373, 0.0279]], "relaxed_in": "r²SCAN", "starting_structure": "a measured one from the Crystallography Open Database"}, "ground_state": {"method": "r²SCAN", "program": "our DFT code", "energy_above_hull_meV_per_atom": 0, "magnetic_order": "none"}, "notes_on_the_results": {"notes": ["The perfect crystal gains by a distortion that a defect or a carrier set off in another calculation, so it is probably unstable at 0 K, and these numbers are for the undistorted form.", "Aligned by the mean electrostatic potential, HSE06's valence-band top lies 0.88 eV below r²SCAN's, and its conduction-band bottom 0.37 eV above r²SCAN's, whose gap is 3.32 eV with the supercell's settings. These values leave out spin–orbit coupling, which narrows the ground state's gap by 0.10 eV. Unless it is said below, a deep level stays put while those edges move, so its depth changes by that edge's shift.", "The level (+1/−1) takes more than one electron at once (negative U), and there the charge 0 lies 0.12 eV higher with its hole self-trapped (and its self-interaction taken out).", "At a charge of −1, it has 4 O at 2.07 to 2.30 Å, where Sr had 9 O at 2.54 to 2.95 Å (of which 5 O are now 3.28 to 3.65 Å away), and lies 0.9 Å off the site. At a charge of +1, it has 5 O at 2.02 to 2.97 Å, where Sr had 9 O at 2.54 to 2.95 Å (of which 4 O are now 3.07 to 3.38 Å away), and lies 0.6 Å off the site, and one O atom has moved 1.4 Å off its site, and two O have formed a bond of 1.51 Å.", "The following capture's numbers are only for information, and aren't settled, since one of its two states is never stable. At a charge of 0 the defect can capture an electron from the conduction-band bottom, which frees 3.77 eV. The atoms then move, by 3.4 amu^½ Å in mass-weighted distance, and give 1.23 eV to phonons, so the emission peaks at 2.54 eV. Of that relaxation, 0.36 eV is the correction for the cell's size, mostly for the ions' polarisation beyond it. The motion and its forces are only those within the cell. By the forces that set off that motion, the phonons' mean energy is 50 meV, and so the Huang–Rhys factor is 25. That makes the band 0.58 eV wide at half its height in the cold, and 0.67 eV at 300 K. The two states' parabolas cross 1.3 eV up, which is the classical barrier to capture without light. Any error in HSE06's gap passes into these energies. This capture is at the level (0/−1), 0.81 eV above the valence-band top and 3.77 eV below the conduction-band bottom. That isn't among the levels above, since the state at a charge of 0 misses being stable by 0.12 eV where it comes nearest. In that state the hole traps itself. 57% of its orbital is on one O, with 20% on another O nearby. The first O's bond to W, of 1.96 Å, lengthens by 0.14 Å, its bond to Zn, of 2.05 Å, lengthens by 0.05 Å, and its 4 bonds to Sr, of 2.55 to 3.09 Å, change by between −0.08 and +0.17 Å. Farther out, one O at 2.68 Å moves most, by 0.25 Å inwards.", "With the Fermi level at the valence-band top, the formation energy is 2.61 eV at a charge of 0. By these runs that charge is never stable.", "O₂ is taken as no richer than at 1000 K and 1 bar, and all else is at 0 K. With the Fermi level less than 1.16 eV below the conduction-band bottom its energy is below zero, so it would form until it had pushed the Fermi level back."]}, "run_times": {"this_property": ["Our DFT code, r²SCAN single point (20 atoms, 36 k-points): 8 s on 4 vCPUs (AMD EPYC 9R45).", "Our DFT code, HSE06 single point with band energies (20 atoms, 24 k-points, bands at 6 k-points): 1.9 min on 16 vCPUs (AMD EPYC).", "Our DFT code, r²SCAN single point with band energies (20 atoms, 80 k-points, bands at 4 k-points): 14 s on 4 vCPUs (AMD EPYC).", "Our DFT code, r²SCAN DFPT Γ-point phonons, permittivity and Born charges with their ground state (20 atoms, 36 k-points, further k-points of its own for the field's response): 29 s on 16 vCPUs (AMD EPYC).", "pydefect, finite-size charge corrections, 19 runs: 2 to 3 s each on 4 vCPUs, summing to 40 s.", "Its runs, timed or not, include those on the perfect crystal, and any on an element, but not those behind its hull of competing phases."]}}